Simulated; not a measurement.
{"material": "amorphous Sc₁O₁.₀₉N₀.₂₇ on Si", "family": "amorphous insulators on silicon, germanium and other cubic channels", "design": {"channel": "Si", "host": "Sc", "guest": null, "share": 0.4, "nitrogen": 0.2}, "what": "one periodic stack of amorphous Sc₁O₁.₀₉N₀.₂₇ and Si(001), with two interfaces", "formula": "Sc51N17O67Si88", "method": "A stack is periodic, with two abrupt interfaces on Si(001), and has no native oxide, interlayer, hydrogen or fixed charge. The insulator has just enough extra anions to take the electrons of the faces' cut bonds. The insulator was melted and quenched between the faces by the learned potential PET-MAD, with every mass set to 25 u, under restraints that keep the channel whole, its back bonds free of anions, the anions apart and the film unpolarised. Then r²SCAN relaxed it for up to about eight steps at one k-point, with the channel's inner planes held, and lined up the two sides by the potentials at their atoms. The insulator's edges are medians over 6 cells of the glass alone, which PET-MAD quenched and r²SCAN relaxed. They are from PBE0 with 1/ε∞ of exact exchange, in one snapshot of PET-MAD's zero-point and 300 K vibrations. The channel's edges are HSE06's at r²SCAN's lattice, with the valence edge raised as spin–orbit coupling raises r²SCAN's. The code is our DFT code, but for the channel's lattice and spin–orbit shift and the glass's ε∞, which are VASP's.", "check_against_measurements": {"summary": "This method failed its check, against internal photoemission from one group on 12 channels and photoemission from seven groups on silicon. Between channels, a change in the insulator's conduction edge over the channel's valence edge was 0.68 eV off (root mean square), where 0.5 was allowed and predicting no change gives 0.70. A change of insulator was 0.69 eV off for electrons, against 0.64, and 0.87 for holes, against 0.92. Without silica, both were about twice as far off as predicting no change. Against internal photoemission, the conduction edges of insulators other than silica lay 0.5 eV too low on silicon, on average, and 0.5 eV too high on germanium. Barriers for holes were 0.7 eV too high on average, and Al₂O₃'s and HfO₂'s on silicon 0.9 to 2.3 eV too high. Nine of the alloy channels weren't compared, SiGe among them. The channel's gap, which the barrier for electrons subtracts, is unchecked, as are the density, the permittivity and the bonds.", "properties": {}}, "caveats": ["The potential feels no long-range field, and it sets where the ions near the interface end up, and so the interface's dipole. Melting eight pairs again in r²SCAN moved their mean barriers by up to 0.7 eV, and the standard errors leave that out.", "A stack has a gap if r²SCAN gives it over 0.3 eV at its one k-point. The others are averaged in, and the mean is unsound if they are the majority.", "By our own rule, a cell is partly crystallised if its cations' strongest Bragg peak is over half a perfect crystal's. Glassy ones have 0.15 to 0.4 of it, and some lie between.", "The hybrid's gaps of these glasses can miss those of real films by about 2 eV either way. Silica's is 9.9 eV against a measured 8.9 (Afanas'ev and Stesmans, 2000)."], "against_photoemission": "This very pair wasn't compared. In the check's Sc₂O₃ on Si, the insulator's conduction edge over the channel's valence edge is 0.33 eV below one group's measured value, and the barrier for holes is 0.51 eV above what follows from that group's gap of the insulator. Nitrogen moves the valence edge, and this design may miss by another amount.", "this_stack": {"electron_barrier_ev": 1.342, "hole_barrier_ev": 1.797, "r2scan_gap_at_one_k_point_ev": 0.526}, "mean_of_all_stacks": {"electron_barrier_ev": 1.102, "hole_barrier_ev": 2.039, "percent_with_a_gap": 90.0}, "partly_crystallised": false, "strongest_bragg_peak_of_the_cations": 0.255, "mean_atom_of_the_channel_faces": {"bonds_to_insulator_anions": 1.938, "bonds_to_insulator_cations": 0.0, "bonds_along_the_face": 0.125, "share_with_under_four_bonds": 0.0}, "largest_force_left_ev_angstrom": 0.071, "quench_ps": 13.8, "structure_from_learned_potential": {"lattice_angstrom": [[10.88, 0.0, 0.0], [0.0, 10.88, 0.0], [0.0, 0.0, 30.936]], "sites_fractional": [["Si", 0.0184, 0.0211, 0.4419], ["Si", 0.2102, 0.2429, 0.4414], ["Si", 0.9553, 0.483, 0.4419], ["Si", 0.2843, 0.765, 0.4477], ["Si", 0.4856, 0.9875, 0.4388], ["Si", 0.7295, 0.299, 0.46], ["Si", 0.5293, 0.539, 0.4315], ["Si", 0.6973, 0.6942, 0.4335], ["Si", 0.1024, 0.3745, 0.3957], ["Si", 0.3642, 0.1301, 0.3988], ["Si", 0.1308, 0.8718, 0.4014], ["Si", 0.372, 0.6321, 0.394], ["Si", 0.6236, 0.3678, 0.3961], ["Si", 0.8778, 0.1198, 0.3946], ["Si", 0.6214, 0.8699, 0.3961], ["Si", 0.8657, 0.6225, 0.3932], ["Si", 0.9935, 0.2458, 0.3502], ["Si", 0.248, 0.998, 0.3536], ["Si", 0.0014, 0.7514, 0.3542], ["Si", 0.2424, 0.4979, 0.3537], ["Si", 0.4948, 0.2459, 0.353], ["Si", 0.7487, 0.9976, 0.353], ["Si", 0.4981, 0.7517, 0.3499], ["Si", 0.7471, 0.4924, 0.3505], ["Si", 0.125, 0.125, 0.3077], ["Si", 0.375, 0.375, 0.3077], ["Si", 0.125, 0.625, 0.3077], ["Si", 0.375, 0.875, 0.3077], ["Si", 0.625, 0.125, 0.3077], ["Si", 0.875, 0.375, 0.3077], ["Si", 0.625, 0.625, 0.3077], ["Si", 0.875, 0.875, 0.3077], ["Si", 0.0, 0.0, 0.2638], ["Si", 0.25, 0.25, 0.2638], ["Si", 0.0, 0.5, 0.2638], ["Si", 0.25, 0.75, 0.2638], ["Si", 0.5, 0.0, 0.2638], ["Si", 0.75, 0.25, 0.2638], ["Si", 0.5, 0.5, 0.2638], ["Si", 0.75, 0.75, 0.2638], ["Si", 0.125, 0.375, 0.2198], ["Si", 0.375, 0.125, 0.2198], ["Si", 0.125, 0.875, 0.2198], ["Si", 0.375, 0.625, 0.2198], ["Si", 0.625, 0.375, 0.2198], ["Si", 0.875, 0.125, 0.2198], ["Si", 0.625, 0.875, 0.2198], ["Si", 0.875, 0.625, 0.2198], ["Si", 0.0, 0.25, 0.1758], ["Si", 0.25, 0.0, 0.1758], ["Si", 0.0, 0.75, 0.1758], ["Si", 0.25, 0.5, 0.1758], ["Si", 0.5, 0.25, 0.1758], ["Si", 0.75, 0.0, 0.1758], ["Si", 0.5, 0.75, 0.1758], ["Si", 0.75, 0.5, 0.1758], ["Si", 0.125, 0.125, 0.1319], ["Si", 0.375, 0.375, 0.1319], ["Si", 0.125, 0.625, 0.1319], ["Si", 0.375, 0.875, 0.1319], ["Si", 0.625, 0.125, 0.1319], ["Si", 0.875, 0.375, 0.1319], ["Si", 0.625, 0.625, 0.1319], ["Si", 0.875, 0.875, 0.1319], ["Si", 0.9986, 0.004, 0.089], ["Si", 0.2542, 0.2495, 0.0864], ["Si", 0.0052, 0.4967, 0.0859], ["Si", 0.2568, 0.7494, 0.0868], ["Si", 0.5009, 0.0027, 0.0842], ["Si", 0.7511, 0.2528, 0.0867], ["Si", 0.5015, 0.5027, 0.0879], ["Si", 0.7501, 0.7526, 0.0867], ["Si", 0.1352, 0.3738, 0.0399], ["Si", 0.3808, 0.1341, 0.0385], ["Si", 0.1348, 0.8869, 0.0479], ["Si", 0.3966, 0.6373, 0.041], ["Si", 0.6275, 0.3825, 0.0431], ["Si", 0.884, 0.135, 0.0429], ["Si", 0.6359, 0.8856, 0.0393], ["Si", 0.8826, 0.6289, 0.0439], ["Si", 0.0359, 0.2221, 0.9951], ["Si", 0.2379, 0.0171, 0.9977], ["Si", 0.9881, 0.7864, 0.0068], ["Si", 0.2872, 0.4907, 0.0017], ["Si", 0.49, 0.2838, 0.9938], ["Si", 0.7826, 0.9955, 0.9963], ["Si", 0.5511, 0.74, 0.9911], ["Si", 0.7449, 0.5191, 1.0], ["Sc", 0.9406, 0.6878, 0.8547], ["Sc", 0.4222, 0.3498, 0.521], ["O", 0.0938, 0.8152, 0.8759], ["O", 0.5463, 0.0187, 0.5769], ["Sc", 0.3817, 0.4662, 0.6235], ["Sc", 0.0805, 0.9584, 0.8296], ["Sc", 0.635, 0.0665, 0.7171], ["Sc", 0.0297, 0.7411, 0.7571], ["O", 0.8299, 0.8123, 0.8976], ["Sc", 0.3916, 0.9173, 0.9082], ["Sc", 0.2881, 0.7458, 0.8241], ["O", 0.0493, 0.3056, 0.8677], ["Sc", 0.3778, 0.6695, 0.552], ["Sc", 0.9165, 0.41, 0.5829], ["Sc", 0.1951, 0.5075, 0.5049], ["O", 0.5397, 0.0215, 0.8905], ["O", 0.5652, 0.2791, 0.5775], ["O", 0.9425, 0.9525, 0.4825], ["O", 0.4262, 0.8327, 0.7912], ["O", 0.0029, 0.0527, 0.8835], ["N", 0.0403, 0.4874, 0.626], ["Sc", 0.2347, 0.5, 0.7459], ["Sc", 0.6712, 0.6755, 0.9002], ["Sc", 0.6822, 0.6566, 0.604], ["Sc", 0.9458, 0.4462, 0.7668], ["O", 0.7761, 0.5255, 0.5664], ["O", 0.3932, 0.3969, 0.9771], ["O", 0.0525, 0.7532, 0.9603], ["Sc", 0.396, 0.5297, 0.9137], ["O", 0.0015, 0.283, 0.5452], ["Sc", 0.7572, 0.2466, 0.9463], ["O", 0.0302, 0.1873, 0.6481], ["Sc", 0.8635, 0.2034, 0.6777], ["N", 0.3605, 0.1608, 0.5421], ["O", 0.8324, 0.4093, 0.4613], ["N", 0.3187, 0.8514, 0.5613], ["O", 0.1876, 0.8631, 0.7795], ["O", 0.9793, 0.6048, 0.7988], ["Sc", 0.1761, 0.1923, 0.5295], ["N", 0.0846, 0.0341, 0.5555], ["Sc", 0.9039, 0.1931, 0.8371], ["O", 0.636, 0.7897, 0.85], ["O", 0.3649, 0.8366, 0.692], ["O", 0.7575, 0.0569, 0.9473], ["O", 0.7835, 0.1757, 0.4829], ["Sc", 0.4337, 0.2795, 0.7122], ["Sc", 0.1381, 0.1647, 0.9049], ["O", 0.9987, 0.7581, 0.5509], ["O", 0.9583, 0.351, 0.7061], ["Sc", 0.9269, 0.1189, 0.5264], ["O", 0.4193, 0.4101, 0.7558], ["Sc", 0.6975, 0.4153, 0.8473], ["N", 0.2678, 0.4514, 0.6775], ["Sc", 0.1638, 0.6129, 0.6553], ["O", 0.3235, 0.4095, 0.8741], ["Sc", 0.9071, 0.5178, 0.6762], ["O", 0.793, 0.2905, 0.8875], ["O", 0.8049, 0.1137, 0.7302], ["Sc", 0.4407, 0.454, 0.8192], ["O", 0.8117, 0.3527, 0.636], ["O", 0.5597, 0.6527, 0.5554], ["O", 0.9668, 0.2766, 0.9518], ["O", 0.3821, 0.8865, 0.4607], ["O", 0.3459, 0.6632, 0.6254], ["Sc", 0.7038, 0.9529, 0.876], ["O", 0.1226, 0.393, 0.7789], ["O", 0.548, 0.0409, 0.4833], ["O", 0.5569, 0.2452, 0.9479], ["N", 0.2596, 0.3349, 0.4828], ["Sc", 0.6362, 0.1571, 0.5327], ["O", 0.2756, 0.0456, 0.6311], ["N", 0.1365, 0.1168, 0.973], ["O", 0.803, 0.5481, 0.729], ["Sc", 0.9684, 0.9021, 0.924], ["Sc", 0.4858, 0.6999, 0.6749], ["O", 0.4464, 0.0948, 0.7301], ["Sc", 0.7154, 0.9735, 0.6104], ["O", 0.6715, 0.8993, 0.7482], ["Sc", 0.6264, 0.3356, 0.6376], ["O", 0.6785, 0.1123, 0.6552], ["Sc", 0.4585, 0.1851, 0.8836], ["N", 0.2955, 0.0839, 0.8822], ["Sc", 0.1448, 0.8569, 0.5349], ["Sc", 0.1089, 0.3479, 0.6658], ["O", 0.9961, 0.0856, 0.7947], ["Sc", 0.6279, 0.4904, 0.7408], ["Sc", 0.2993, 0.8626, 0.6276], ["O", 0.5311, 0.7835, 0.941], ["O", 0.4894, 0.5179, 0.4827], ["Sc", 0.6622, 0.5478, 0.5153], ["N", 0.7434, 0.6949, 0.4855], ["O", 0.2517, 0.5633, 0.9573], ["O", 0.6075, 0.5354, 0.803], ["O", 0.6231, 0.801, 0.6496], ["N", 0.1138, 0.1314, 0.465], ["N", 0.5834, 0.666, 0.7273], ["N", 0.2457, 0.6947, 0.4942], ["Sc", 0.8503, 0.8105, 0.5177], ["O", 0.0251, 0.5281, 0.4845], ["O", 0.5631, 0.5234, 0.6395], ["Sc", 0.852, 0.9735, 0.773], ["O", 0.557, 0.5331, 0.8874], ["O", 0.1215, 0.8194, 0.6306], ["O", 0.3078, 0.9268, 0.9637], ["O", 0.5408, 0.3044, 0.8415], ["O", 0.6551, 0.6283, 0.9776], ["O", 0.8319, 0.671, 0.6486], ["Sc", 0.9368, 0.4272, 0.9065], ["Sc", 0.4238, 0.1458, 0.6042], ["N", 0.0769, 0.6006, 0.7125], ["N", 0.06, 0.5582, 0.886], ["Sc", 0.5884, 0.755, 0.7875], ["O", 0.7727, 0.0515, 0.8297], ["O", 0.3336, 0.7237, 0.8883], ["O", 0.7813, 0.0841, 0.5623], ["O", 0.9, 0.959, 0.6314], ["O", 0.8324, 0.3504, 0.8052], ["N", 0.8926, 0.8935, 0.9865], ["O", 0.8063, 0.557, 0.8759], ["O", 0.9461, 0.8442, 0.81], ["O", 0.6245, 0.3316, 0.4975], ["O", 0.9011, 0.8325, 0.7259], ["Sc", 0.3476, 0.9307, 0.7456], ["Sc", 0.9385, 0.7889, 0.6134], ["Sc", 0.1627, 0.6838, 0.9173], ["Sc", 0.08, 0.0297, 0.6212], ["N", 0.2862, 0.5753, 0.8058], ["Sc", 0.7467, 0.751, 0.7045], ["Sc", 0.1576, 0.4516, 0.8423], ["O", 0.7711, 0.813, 0.5767], ["O", 0.6119, 0.319, 0.7059], ["Sc", 0.4197, 0.9812, 0.5302], ["N", 0.3248, 0.478, 0.5575], ["O", 0.4342, 0.2874, 0.6464], ["O", 0.796, 0.4381, 0.9598]]}, "structure_after_r2scan": {"lattice_angstrom": [[10.88, 0.0, 0.0], [0.0, 10.88, 0.0], [0.0, 0.0, 30.936]], "sites_fractional": [["Si", 0.0287, 0.0175, 0.4432], ["Si", 0.2118, 0.2416, 0.4425], ["Si", 0.9461, 0.4838, 0.447], ["Si", 0.284, 0.7586, 0.4473], ["Si", 0.48, 0.9822, 0.4375], ["Si", 0.7241, 0.2994, 0.4611], ["Si", 0.5386, 0.5423, 0.4335], ["Si", 0.7001, 0.7047, 0.4357], ["Si", 0.0972, 0.3743, 0.3993], ["Si", 0.3639, 0.1314, 0.3994], ["Si", 0.1337, 0.8701, 0.3993], ["Si", 0.3738, 0.6257, 0.3945], ["Si", 0.6287, 0.3692, 0.3953], ["Si", 0.8878, 0.1061, 0.3932], ["Si", 0.6164, 0.868, 0.3954], ["Si", 0.8668, 0.6265, 0.3967], ["Si", 0.994, 0.2479, 0.351], ["Si", 0.2504, 0.9998, 0.353], ["Si", 0.0004, 0.75, 0.3542], ["Si", 0.2391, 0.4955, 0.3546], ["Si", 0.4964, 0.2467, 0.3534], ["Si", 0.7449, 0.9953, 0.353], ["Si", 0.4958, 0.7481, 0.3495], ["Si", 0.7519, 0.4968, 0.3514], ["Si", 0.125, 0.125, 0.3077], ["Si", 0.375, 0.375, 0.3077], ["Si", 0.125, 0.625, 0.3077], ["Si", 0.375, 0.875, 0.3077], ["Si", 0.625, 0.125, 0.3077], ["Si", 0.875, 0.375, 0.3077], ["Si", 0.625, 0.625, 0.3077], ["Si", 0.875, 0.875, 0.3077], ["Si", 0.0, 0.0, 0.2638], ["Si", 0.25, 0.25, 0.2638], ["Si", 0.0, 0.5, 0.2638], ["Si", 0.25, 0.75, 0.2638], ["Si", 0.5, 0.0, 0.2638], ["Si", 0.75, 0.25, 0.2638], ["Si", 0.5, 0.5, 0.2638], ["Si", 0.75, 0.75, 0.2638], ["Si", 0.125, 0.375, 0.2198], ["Si", 0.375, 0.125, 0.2198], ["Si", 0.125, 0.875, 0.2198], ["Si", 0.375, 0.625, 0.2198], ["Si", 0.625, 0.375, 0.2198], ["Si", 0.875, 0.125, 0.2198], ["Si", 0.625, 0.875, 0.2198], ["Si", 0.875, 0.625, 0.2198], ["Si", 0.0, 0.25, 0.1758], ["Si", 0.25, 0.0, 0.1758], ["Si", 0.0, 0.75, 0.1758], ["Si", 0.25, 0.5, 0.1758], ["Si", 0.5, 0.25, 0.1758], ["Si", 0.75, 0.0, 0.1758], ["Si", 0.5, 0.75, 0.1758], ["Si", 0.75, 0.5, 0.1758], ["Si", 0.125, 0.125, 0.1319], ["Si", 0.375, 0.375, 0.1319], ["Si", 0.125, 0.625, 0.1319], ["Si", 0.375, 0.875, 0.1319], ["Si", 0.625, 0.125, 0.1319], ["Si", 0.875, 0.375, 0.1319], ["Si", 0.625, 0.625, 0.1319], ["Si", 0.875, 0.875, 0.1319], ["Si", 0.9974, 0.0027, 0.0897], ["Si", 0.2517, 0.2508, 0.0866], ["Si", 0.004, 0.4963, 0.0868], ["Si", 0.256, 0.7484, 0.0877], ["Si", 0.4998, 0.0002, 0.0851], ["Si", 0.75, 0.2523, 0.088], ["Si", 0.4996, 0.5023, 0.0888], ["Si", 0.7474, 0.7522, 0.0867], ["Si", 0.1288, 0.3735, 0.0399], ["Si", 0.376, 0.1282, 0.0407], ["Si", 0.1307, 0.8817, 0.0493], ["Si", 0.3884, 0.6305, 0.0418], ["Si", 0.6236, 0.3783, 0.0452], ["Si", 0.8764, 0.1306, 0.0444], ["Si", 0.6259, 0.8784, 0.0384], ["Si", 0.8779, 0.6241, 0.0453], ["Si", 0.0278, 0.2176, 0.9981], ["Si", 0.2316, 0.0128, 0.0004], ["Si", 0.9828, 0.7812, 0.0094], ["Si", 0.2822, 0.4859, 0.0009], ["Si", 0.4843, 0.2772, 0.9981], ["Si", 0.7754, 0.9892, 0.9981], ["Si", 0.538, 0.7248, 0.9924], ["Si", 0.7395, 0.5134, 0.0024], ["Sc", 0.9238, 0.6804, 0.8547], ["Sc", 0.4258, 0.3403, 0.5208], ["O", 0.0694, 0.8086, 0.8786], ["O", 0.5487, 0.999, 0.5731], ["Sc", 0.39, 0.4645, 0.6242], ["Sc", 0.0621, 0.9488, 0.8314], ["Sc", 0.62, 0.0949, 0.7162], ["Sc", 0.0153, 0.7412, 0.7586], ["O", 0.8108, 0.8042, 0.9006], ["Sc", 0.3735, 0.9128, 0.9097], ["Sc", 0.2817, 0.741, 0.8199], ["O", 0.0405, 0.298, 0.8727], ["Sc", 0.3796, 0.6615, 0.5514], ["Sc", 0.9143, 0.406, 0.5851], ["Sc", 0.1953, 0.5001, 0.5062], ["O", 0.5275, 0.0094, 0.8951], ["O", 0.5909, 0.252, 0.578], ["O", 0.9598, 0.9465, 0.4838], ["O", 0.4138, 0.8401, 0.7886], ["O", 0.9908, 0.0452, 0.8866], ["N", 0.0392, 0.4938, 0.6264], ["Sc", 0.2164, 0.4858, 0.7482], ["Sc", 0.6621, 0.6684, 0.8996], ["Sc", 0.6798, 0.64, 0.6096], ["Sc", 0.931, 0.4306, 0.7716], ["O", 0.7743, 0.519, 0.5698], ["O", 0.3848, 0.3842, 0.9821], ["O", 0.042, 0.7452, 0.9623], ["Sc", 0.3883, 0.5565, 0.9075], ["O", 0.0036, 0.2752, 0.5503], ["Sc", 0.7512, 0.2384, 0.9505], ["O", 0.0501, 0.1737, 0.6505], ["Sc", 0.8924, 0.2085, 0.6817], ["N", 0.3667, 0.154, 0.5434], ["O", 0.8125, 0.4235, 0.4675], ["N", 0.3124, 0.8418, 0.5596], ["O", 0.1701, 0.8569, 0.7813], ["O", 0.9532, 0.6023, 0.7974], ["Sc", 0.1829, 0.1882, 0.532], ["N", 0.0919, 0.0313, 0.556], ["Sc", 0.8936, 0.1842, 0.8429], ["O", 0.6256, 0.7846, 0.8486], ["O", 0.3526, 0.8209, 0.6932], ["O", 0.7521, 0.0476, 0.9487], ["O", 0.7964, 0.1826, 0.4825], ["Sc", 0.4029, 0.272, 0.7078], ["Sc", 0.1248, 0.1579, 0.9092], ["O", 0.99, 0.7696, 0.5525], ["O", 0.9906, 0.3494, 0.7057], ["Sc", 0.936, 0.1142, 0.5256], ["O", 0.3736, 0.3727, 0.7586], ["Sc", 0.6814, 0.4018, 0.8487], ["N", 0.2694, 0.4472, 0.6776], ["Sc", 0.169, 0.6155, 0.6567], ["O", 0.315, 0.4162, 0.8753], ["Sc", 0.9208, 0.5233, 0.6814], ["O", 0.7807, 0.2816, 0.8917], ["O", 0.8002, 0.1198, 0.7273], ["Sc", 0.4264, 0.4272, 0.8174], ["O", 0.8173, 0.3285, 0.6374], ["O", 0.5594, 0.6431, 0.5604], ["O", 0.9572, 0.2678, 0.9544], ["O", 0.3773, 0.8819, 0.4606], ["O", 0.3503, 0.658, 0.6257], ["Sc", 0.691, 0.9456, 0.8773], ["O", 0.1057, 0.3883, 0.7853], ["O", 0.5475, 0.0285, 0.482], ["O", 0.5511, 0.2343, 0.9527], ["N", 0.2639, 0.3309, 0.4844], ["Sc", 0.6395, 0.1349, 0.529], ["O", 0.2835, 0.0335, 0.6307], ["N", 0.1295, 0.1132, 0.9771], ["O", 0.7996, 0.4874, 0.7283], ["Sc", 0.9525, 0.8935, 0.9263], ["Sc", 0.4836, 0.6945, 0.6783], ["O", 0.422, 0.0902, 0.726], ["Sc", 0.7076, 0.9568, 0.6093], ["O", 0.6589, 0.9205, 0.7475], ["Sc", 0.6302, 0.3006, 0.6388], ["O", 0.6395, 0.1021, 0.6515], ["Sc", 0.4515, 0.177, 0.8912], ["N", 0.2856, 0.079, 0.8885], ["Sc", 0.1367, 0.8536, 0.5312], ["Sc", 0.1191, 0.3457, 0.6582], ["O", 0.9842, 0.0832, 0.7974], ["Sc", 0.6244, 0.4803, 0.7349], ["Sc", 0.3014, 0.852, 0.6262], ["O", 0.5054, 0.7517, 0.9413], ["O", 0.5059, 0.5162, 0.485], ["Sc", 0.6725, 0.5643, 0.5168], ["N", 0.7383, 0.7194, 0.4886], ["O", 0.2526, 0.5601, 0.956], ["O", 0.5945, 0.483, 0.7972], ["O", 0.6117, 0.8027, 0.65], ["N", 0.1179, 0.1292, 0.4669], ["N", 0.5986, 0.673, 0.7297], ["N", 0.2454, 0.6848, 0.4929], ["Sc", 0.8366, 0.8387, 0.5239], ["O", 0.0192, 0.5172, 0.4905], ["O", 0.5641, 0.5173, 0.6489], ["Sc", 0.8396, 0.9815, 0.7731], ["O", 0.5497, 0.5297, 0.8835], ["O", 0.1212, 0.8133, 0.6328], ["O", 0.2993, 0.9195, 0.9669], ["O", 0.527, 0.2878, 0.8478], ["O", 0.649, 0.6206, 0.9802], ["O", 0.8267, 0.6689, 0.6551], ["Sc", 0.9226, 0.4202, 0.9084], ["Sc", 0.4351, 0.1283, 0.6052], ["N", 0.0731, 0.6079, 0.713], ["N", 0.045, 0.5524, 0.8867], ["Sc", 0.5835, 0.7836, 0.7847], ["O", 0.7596, 0.0471, 0.8317], ["O", 0.3142, 0.7262, 0.8853], ["O", 0.7857, 0.0276, 0.5504], ["O", 0.8948, 0.9519, 0.6314], ["O", 0.8276, 0.3358, 0.8116], ["N", 0.8885, 0.8899, 0.9904], ["O", 0.7937, 0.5487, 0.8769], ["O", 0.9258, 0.8424, 0.8116], ["O", 0.6051, 0.2998, 0.4936], ["O", 0.8917, 0.8413, 0.7279], ["Sc", 0.3293, 0.9308, 0.7423], ["Sc", 0.936, 0.7786, 0.6156], ["Sc", 0.1464, 0.6782, 0.9176], ["Sc", 0.0843, 0.0162, 0.6214], ["N", 0.2796, 0.569, 0.8042], ["Sc", 0.7352, 0.7816, 0.7017], ["Sc", 0.149, 0.4416, 0.8461], ["O", 0.7654, 0.7937, 0.5825], ["O", 0.5882, 0.2934, 0.7083], ["Sc", 0.4147, 0.9718, 0.529], ["N", 0.3271, 0.4719, 0.5583], ["O", 0.4308, 0.2832, 0.6411], ["O", 0.7905, 0.4324, 0.9623]]}, "definitions": "The barrier for holes is the channel's valence edge less the insulator's, and that for electrons is the insulator's conduction edge less the channel's. By our own rule, the glass's valence edge passes over one filled level for every 20 anions, which in oxides usually puts it 0.2 to 0.7 eV under the highest, and with nitrogen can put it further. Its conduction edge passes over up to as many empty levels that are spread over fewer than ten atoms.", "run_times": ["r²SCAN and HSE06 on the channel's crystal in our DFT code (8 atoms): 26 s on 16 vCPUs (Intel Xeon).", "melt, quench and vibrations of the glass with PET-MAD, 6 runs (111 atoms): 2,150 to 3,052 s each on 4 vCPUs (AMD EPYC).", "r²SCAN relaxation of the glass in our DFT code, 6 runs (111 atoms): 110 to 564 s each on 16 vCPUs (AMD EPYC).", "levels of the glass in our DFT code, once with HSE06 and twice with dielectric-dependent PBE0, 6 runs (111 atoms): 247 to 531 s each on 16 vCPUs (AMD EPYC).", "melt and quench of the insulator on the channel with PET-MAD, 10 runs (223 atoms): 860 to 1,431 s each on 16 vCPUs (AMD EPYC, Intel Xeon).", "r²SCAN relaxation of the stack in our DFT code, 10 runs (223 atoms): 132 to 344 s each on 16 vCPUs (Intel Xeon)."]}